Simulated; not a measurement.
{"formula": "CaAg4Al4", "space_group": "I4/m", "property": "plasma frequency and Fermi velocity", "method": {"name": "r²SCAN", "program": "The DFT code and BoltzTraP2 26.3.1", "known_error": "In our tests on 28 metals, its plasma frequencies missed the measured ones by 13% in the median and were mostly too high, most of all in the magnets Fe and FeSn, at 1.7 and 2.6 times the measured."}, "notes": ["BoltzTraP2 interpolated the bands from 4122 irreducible k-points. The sums over the Fermi surface are at 300 K, without spin–orbit coupling. The plasma frequency is Drude's, unscreened. All electrons are taken to have one mean free path λ, which isn't calculated. Correlations that make electrons heavier are left out."], "structure": {"cell": {"a": 8.803, "c": 4.794}, "sites": [["Ca", "2a", 0, 0, 0], ["Ag", "8h", 0.1998, 0.3223, 0], ["Al", "8h", 0.1026, 0.6093, 0]], "relaxed_in": "r²SCAN", "starting_structure": "a calculated one from the Alexandria database"}, "values": {"plasma_frequency_eV": 3.67, "rms_fermi_velocity_1e5_m_per_s": 7.74, "resistivity_times_mean_free_path_1e-16_ohm_m2": 30.3, "lowest_plasma_frequency_eV": 3.25, "highest_plasma_frequency_eV": 4.38, "resistivity_times_mean_free_path_along_best_axis_1e-16_ohm_m2": 22.7, "resistivity_times_mean_free_path_along_worst_axis_1e-16_ohm_m2": 36.3}, "ground_state": {"method": "r²SCAN", "program": "dft", "energy_above_hull_meV_per_atom": 88, "magnetic_order": "none"}, "notes_on_the_results": {"notes": ["The plasma frequency is 3.25 eV in the ab plane and 4.38 along c, with a root mean square of 3.67. On their own k-mesh, these sums have 0.18 states per eV and atom at the Fermi level.", "The resistivity times λ is 36.3 × 10⁻¹⁶ Ω m² in the ab plane and 22.7 along c, with a harmonic mean of 30.3."]}, "run_times": {"this_property": ["r²SCAN single point with band energies (9 atoms, 256 k-points, bands at 60 k-points): 17 s on 4 vCPUs (Intel Xeon).", "r²SCAN single point with band energies, 11 runs (9 atoms, 256 k-points): from 5 s (bands at 168 k-points) to 31 s (bands at 1,031 k-points) on 16 vCPUs, summing to 3.3 min.", "BoltzTraP2, band interpolation and Boltzmann transport, 4 runs (9 atoms, 5 bands): from 7 s (60 irreducible k-points) to 13 s (1,272 irreducible k-points) on 4 vCPUs (AMD EPYC), summing to 35 s.", "BoltzTraP2, band interpolation and Boltzmann transport (9 atoms, 5 bands, 4,122 irreducible k-points): 52 s on 32 vCPUs (Intel Xeon).", "Together these used 85 vCPU-minutes."]}}